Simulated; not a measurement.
{"formula": "ZrAu5Zn4", "space_group": "P4/mmm", "property": "orbital make-up of the electronic states", "method": {"name": "r²SCAN, with Löwdin's projections of the states", "program": "our DFT code", "known_error": "In our tests on 61 crystals, our DFT code and VASP agreed within 0.05 eV on a centre and 1 point on a share nine times in ten, but another choice of orbitals often changes a share by 10 to 60% of itself, and typically moves a centre by 0.1 eV, or by 0.3 for an early metal's d and 0.7 for a metal's p."}, "notes": ["Our DFT code projects the states on free atoms' orbitals, made orthogonal by Löwdin's method, and our own script averages over energy, so counts and shares are approximate.", "A shell's centre is the mean energy of the middle 80% of its filled states, over all its element's atoms, and its marks are the means around their 10% and 90% points. Its count includes its share of the bonds, so a formally empty shell has one too.", "In our tests against measurement (in arXiv:1505.05245 and arXiv:2007.11150), r²SCAN put the d states of Zn and Cd 1.6 to 3.2 eV too high.", "Energies are from the Fermi level, and states are counted down to −12 eV, or −17 for Zr 4d and Zn 3d. A shell may have gaps between its marks, so its centre is a mean and needn't be a level. Weight in a distant band can pull a mark far out, and the centre too.", "Densities of states are of both spins, and are converged to about 5%, except beside narrow peaks and in dips. Those at the Fermi level are averaged over about 0.1 eV, so beside a steep edge they take in its tail.", "These states are calculated without spin–orbit coupling, which would split Au 5d.", "The remaining notes are on the crystal's structure and ground state.", "r²SCAN can give a metal moments that are too large, or that the real one lacks, and can choose the wrong order."], "caution": "Some of these results are doubtful; see the notes after them.", "structure": {"cell": {"a": 3.168, "c": 16.388}, "sites": [["Zr", "1a", 0, 0, 0], ["Au", "1d", 0.5, 0.5, 0.5], ["Au", "2h", 0.5, 0.5, 0.1181], ["Au", "2h", 0.5, 0.5, 0.309], ["Zn", "2g", 0, 0, 0.2134], ["Zn", "2g", 0, 0, 0.4048]], "relaxed_in": "r²SCAN", "starting_structure": "a calculated one from the Alexandria database"}, "values": {"filled_shells": {"Zr 4d": {"electrons_per_atom": 3.2, "centre_eV": -2.35, "lower_mark_eV": -5.9, "upper_mark_eV": -0.3}, "Au 5d": {"electrons_per_atom": 9.7, "centre_eV": -5.11, "lower_mark_eV": -6.9, "upper_mark_eV": -3.7}, "Zn 3d": {"electrons_per_atom": 10.0, "centre_eV": -7.87, "lower_mark_eV": -8.3, "upper_mark_eV": -6.8}}, "states_at_the_fermi_level_per_eV_per_atom": 0.3, "mean_states_per_eV_per_atom_in_ranges_from_the_fermi_level": {"−1.5 to 0 eV": 0.35, "−0.3 to 0 eV": 0.3, "0 to 0.3 eV": 0.31, "0 to 1.5 eV": 0.31}, "shares_at_the_fermi_level_percent": {"Zr 4d": 28, "Au 5d": 11, "Zn 3d": 1, "the rest": 60}, "states_at_the_fermi_level_per_eV_per_atom_of_its_element": {"Zr 4d": 0.85, "Au 5d": 0.068, "Zn 3d": 0.005}}, "ground_state": {"method": "r²SCAN", "program": "our DFT code", "energy_above_hull_meV_per_atom": 27, "magnetic_order": "antiferromagnetic"}, "notes_on_the_results": {"notes": ["Within 1.5 eV of the Fermi level the density of states, per eV and atom and averaged over about 0.1 eV, is highest (0.40) at −0.50 eV. Within 1.5 eV of the Fermi level it is lowest (0.26) at +1.20 eV.", "The rest of the states lies in shells that aren't named, such as most elements' outer s, or in no orbital, as between the atoms. At the Fermi level it is so large that the named shells are a poor description. Most metals' empty p shells aren't projected on, so their neighbours' counts and shares take in part of that weight.", "The remaining notes are on the crystal's structure and ground state.", "In its magnetic order, a distortion strains the crystal by up to 1.9% and shifts atoms by up to 0.02 Å, which is averaged out in the structure that is given."]}, "run_times": {"this_property": ["Our DFT code, r²SCAN single point with density of states, 2 runs (40 atoms, 99 k-points, 480-point k-mesh for the density of states, spin-polarised): 5.5 to 7.3 min each on 16 vCPUs (AMD EPYC)."]}}